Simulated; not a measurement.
{"material": "amorphous SiO₂/largely crystalline HfO₂ with an oxide layer of 50% Dy and 50% Nb", "family": "dipole layers between amorphous silica and largely crystalline hafnia", "design": {"dopant": "Dy", "codopant": "Nb", "share": 50}, "added_cations_1e14_per_cm2": {"Dy": 3.63, "Nb": 3.63}, "method": "Learned potentials made this structure. NEP89 quenched the two films, and PET-MAD relaxed them, and then, with every mass set to 25 u, melted the middle of the stack at 5000 K, held it at 3200 K for 4.5 ps, cooled it to 1400 K in 9 ps and then to 100 K, and relaxed it. r²SCAN in our DFT code at 500 eV (PAW, Γ point, dipole correction) then relaxed it for up to 12 steps, towards 0.12 eV/Å. Atoms tagged 0 stayed where the potentials put them, and those tagged 2 moved as one body. The undoped stacks' and crystalline oxides' values were calculated beforehand in our DFT code, with the same PAW files. A threshold shift is the vacuum step of a blank, which is the same stack with a layer of HfO₂, less this stack's. The learned potential is poor for open 4f shells, so it melted Y in place of Dy, and only the DFT relaxation tells the two apart. There Dy is trivalent, with its 4f electrons held in the core, so their levels are left out of the gap.", "check_against_measurements": "This method missed its check: for six elements, differences between mean shifts were 0.32 V off, where 0.25 was allowed and predicting no change gives 0.44. That supports a large change's direction, and not its size. The other quantities are unchecked. Measured with Dy alone, in other stacks: about −0.25 V from a 1 nm cap, of which an unknown share reached the interface (Van Elshocht et al., Journal of Vacuum Science and Technology B 27, 209, 2009). No measured shift was compared for Nb.", "limits": "There is no silicon channel, gate metal or fixed charge, and the layer was put at the interface by hand. The potentials have no explicit long-range electrostatics. PET-MAD's energies favour large dipoles more than r²SCAN's do, so it probably exaggerates differences between layers. The slab's free faces can set its gap. The melt's height is fixed by an assumed volume for each oxide, which the added thickness mostly repeats.", "note": "This is one small glass. Its step scatters from glass to glass by 0.6 to 1.2 V, depending on the layer, so only the mean of many is a prediction. A state's shares are as our DFT code divides it among the atoms, and another division would give other shares.", "caution": "Some of these results are doubtful; see the notes after them.", "zero_of_the_shifts": "The blank only adds HfO₂ to HfO₂, which should shift nothing, yet its vacuum step lies 0.26 ± 0.05 V from that of the stack with no layer, for an unknown cause. So the zero of these shifts is unsure by about that much, and those from the blank were mostly more negative than the measured ones.", "threshold_shift_of_all_cells_V": {"mean": -0.308, "standard_error": 0.074, "cells": 126, "mean_from_the_stack_with_no_layer": -0.041}, "r2SCAN": {"vacuum_step_hafnia_less_silica_eV": -1.234, "slab_gap_eV": 3.624, "highest_filled_state_shares": {"O": 0.95, "Si": 0.0, "Hf": 0.05, "Dy": 0.0, "Nb": 0.0}, "lowest_empty_state_shares": {"O": 0.33, "Si": 0.0, "Hf": 0.03, "Dy": 0.01, "Nb": 0.62}, "threshold_shift_V": -0.426, "largest_force_left_eV_per_angstrom": 0.12, "dopants": {"Dy": {"effective_coordination_number": 4.49, "oxygen_bond_angstrom": 2.219, "share_of_its_oxygens_on_Si": 0.41, "share_of_its_oxygens_on_Hf": 0.18}, "Nb": {"effective_coordination_number": 4.25, "oxygen_bond_angstrom": 1.896, "share_of_its_oxygens_on_Si": 0.06, "share_of_its_oxygens_on_Hf": 0.47}}, "Si_O_Si_bridges": 45, "oxygens_on_one_Si": 6, "O_O_bonds": 0}, "structure_from_the_learned_potentials": {"cell_angstrom": [10.5, 10.5, 30.0], "elements": "O O O O O O Si O O O O Si O Si O O O O O O Si Si O O O Si O O Si Si O O Si O O O Si Si O O O Si O Si O Si O O O O O Si Si Si O O Si Si O Si O Si O Si O O O Si O O O Si O Hf Hf O O Hf O Hf Hf O O Hf O O Hf O O O O O Hf Hf Hf O O O O O O Hf O Hf O O O Hf O Hf O Hf Hf Hf O O Hf O O O O O O Hf O O O O O O O O Hf O O O Hf Hf O O Hf Hf O O Dy O O Dy O O Nb Dy O Nb Nb Dy O O O Nb O O O O O O O O", "tags": "011100101001001010101011100101000010110010110100011001110010010011011101122211221122222221111111222122221222111221111121211112221121122121222111111111111111111111111111", "positions_angstrom": [[5.513, 0.102, 5.777], [9.607, 0.62, 10.0], [0.246, 6.368, 12.852], [6.626, 7.193, 10.359], [1.048, 9.253, 6.54], [4.401, 6.578, 8.665], [4.321, 3.635, 9.871], [0.268, 1.223, 5.736], [5.618, 1.079, 12.826], [9.171, 1.807, 7.722], [7.974, 6.078, 5.608], [5.487, 2.589, 12.22], [6.774, 4.021, 6.586], [9.333, 6.546, 8.35], [8.09, 0.598, 12.209], [2.059, 8.61, 8.854], [8.82, 8.857, 11.118], [5.366, 3.629, 8.668], [9.222, 6.619, 9.955], [2.837, 3.448, 9.228], [5.261, 7.627, 9.59], [8.251, 4.642, 6.386], [4.36, 4.89, 10.928], [8.134, 6.582, 12.35], [1.813, 1.929, 16.26], [6.03, 10.327, 8.791], [4.247, 4.987, 6.623], [6.332, 0.08, 10.37], [10.263, 1.562, 8.874], [2.57, 8.56, 10.397], [8.074, 7.434, 7.795], [4.642, 2.486, 6.369], [9.298, 1.867, 6.102], [9.106, 3.44, 5.664], [0.111, 0.174, 12.344], [2.879, 0.58, 6.276], [6.526, 10.46, 12.006], [1.498, 5.986, 11.939], [4.71, 0.629, 8.25], [7.489, 8.835, 5.681], [2.48, 0.906, 13.423], [4.408, 0.924, 6.66], [1.826, 7.33, 11.124], [1.692, 0.655, 12.064], [7.22, 0.104, 7.737], [4.224, 5.079, 12.557], [5.75, 8.758, 8.554], [9.016, 5.047, 7.776], [2.831, 7.26, 6.72], [1.691, 2.095, 11.272], [2.273, 9.981, 11.106], [1.318, 0.357, 6.656], [1.547, 7.996, 7.447], [1.525, 3.331, 10.228], [2.694, 5.476, 12.917], [1.229, 4.746, 10.939], [7.268, 7.373, 6.361], [4.265, 6.544, 7.043], [6.388, 9.036, 12.644], [5.257, 3.793, 7.055], [1.049, 0.831, 8.193], [8.141, 7.361, 10.933], [5.643, 7.14, 6.401], [7.098, 10.354, 6.126], [4.721, 2.385, 10.816], [4.161, 8.28, 10.582], [0.276, 7.023, 7.729], [9.324, 10.372, 11.387], [5.238, 6.092, 13.162], [0.189, 3.013, 9.404], [8.124, 0.929, 5.464], [9.269, 6.144, 13.448], [0.542, 4.822, 18.939], [0.435, 1.923, 24.105], [0.436, 7.178, 24.104], [5.688, 3.076, 24.527], [7.487, 10.245, 18.877], [5.522, 3.571, 19.112], [9.189, 8.328, 24.528], [9.186, 9.763, 23.0], [0.434, 0.976, 20.429], [9.184, 7.261, 20.675], [2.18, 8.326, 24.53], [7.435, 7.18, 24.109], [7.435, 0.674, 22.519], [3.934, 0.674, 22.517], [2.185, 4.512, 23.007], [5.686, 8.327, 24.536], [9.186, 5.886, 24.477], [5.684, 4.779, 20.842], [5.68, 2.077, 20.574], [2.179, 4.786, 20.923], [5.734, 8.797, 19.251], [2.224, 8.796, 19.152], [7.451, 1.046, 20.4], [0.467, 7.723, 18.945], [7.439, 3.4, 22.712], [3.935, 5.925, 22.522], [0.438, 5.917, 22.524], [0.557, 2.304, 18.696], [0.437, 3.391, 22.715], [3.935, 7.176, 24.108], [5.682, 0.636, 24.474], [2.184, 9.761, 22.998], [8.976, 4.183, 17.099], [0.435, 8.641, 22.705], [2.188, 5.884, 24.478], [5.687, 4.516, 23.003], [7.446, 7.675, 18.97], [3.944, 0.969, 20.392], [9.398, 1.167, 16.82], [5.685, 9.764, 23.004], [9.189, 4.514, 23.006], [7.393, 6.147, 20.357], [5.669, 7.303, 20.68], [9.074, 4.749, 20.668], [2.201, 3.566, 19.313], [5.723, 10.061, 20.87], [2.183, 3.073, 24.535], [3.813, 2.352, 18.867], [3.936, 3.399, 22.718], [7.069, 4.996, 18.646], [2.145, 2.088, 20.734], [3.94, 6.232, 20.403], [4.067, 10.17, 18.863], [9.184, 0.633, 24.472], [3.936, 8.648, 22.719], [0.435, 0.667, 22.52], [9.228, 2.079, 20.507], [9.246, 10.042, 20.842], [7.434, 5.926, 22.524], [4.43, 3.493, 13.187], [9.166, 8.733, 19.238], [9.186, 3.075, 24.532], [5.684, 5.885, 24.477], [4.274, 8.494, 15.092], [7.436, 1.93, 24.101], [0.453, 6.224, 20.4], [7.434, 8.648, 22.718], [2.184, 0.631, 24.471], [3.934, 1.926, 24.103], [9.332, 3.555, 18.967], [2.179, 10.036, 20.785], [3.956, 7.694, 18.811], [8.344, 2.685, 13.622], [7.801, 10.084, 15.09], [0.359, 10.08, 15.325], [7.098, 0.9, 16.857], [5.521, 3.588, 17.052], [5.862, 9.195, 17.174], [4.147, 9.593, 16.521], [3.43, 2.09, 14.842], [2.217, 7.305, 20.64], [9.287, 9.067, 15.418], [0.644, 0.678, 16.964], [6.132, 7.603, 14.254], [9.094, 4.636, 13.908], [6.834, 5.934, 15.647], [2.287, 9.567, 17.114], [7.174, 4.421, 16.578], [9.057, 7.38, 14.529], [4.72, 0.788, 15.936], [0.449, 10.253, 18.771], [6.901, 3.299, 12.221], [3.817, 4.858, 18.942], [9.171, 8.711, 17.148], [7.402, 2.386, 18.69], [7.315, 2.738, 15.431]]}, "structure_after_r2SCAN": {"cell_angstrom": [10.5, 10.5, 30.0], "elements": "O O O O O O Si O O O O Si O Si O O O O O O Si Si O O O Si O O Si Si O O Si O O O Si Si O O O Si O Si O Si O O O O O Si Si Si O O Si Si O Si O Si O Si O O O Si O O O Si O Hf Hf O O Hf O Hf Hf O O Hf O O Hf O O O O O Hf Hf Hf O O O O O O Hf O Hf O O O Hf O Hf O Hf Hf Hf O O Hf O O O O O O Hf O O O O O O O O Hf O O O Hf Hf O O Hf Hf O O Dy O O Dy O O Nb Dy O Nb Nb Dy O O O Nb O O O O O O O O", "tags": "011100101001001010101011100101000010110010110100011001110010010011011101122211221122222221111111222122221222111221111121211112221121122121222111111111111111111111111111", "positions_angstrom": [[5.513, 0.102, 5.777], [9.588, 0.591, 9.976], [0.281, 6.308, 12.83], [6.64, 7.166, 10.33], [1.048, 9.253, 6.54], [4.401, 6.578, 8.665], [4.323, 3.597, 9.872], [0.268, 1.223, 5.736], [5.571, 0.968, 12.791], [9.171, 1.807, 7.722], [7.974, 6.078, 5.608], [5.471, 2.484, 12.185], [6.774, 4.021, 6.586], [9.333, 6.546, 8.35], [8.069, 0.488, 12.207], [2.059, 8.61, 8.854], [8.86, 8.804, 11.118], [5.366, 3.629, 8.668], [9.236, 6.595, 9.943], [2.837, 3.448, 9.228], [5.269, 7.623, 9.588], [8.251, 4.642, 6.386], [4.381, 4.838, 10.935], [8.159, 6.488, 12.3], [1.83, 1.597, 16.176], [6.03, 10.327, 8.791], [4.247, 4.987, 6.623], [6.346, 0.058, 10.363], [10.263, 1.562, 8.874], [2.575, 8.518, 10.398], [8.074, 7.434, 7.795], [4.642, 2.486, 6.369], [9.298, 1.867, 6.102], [9.106, 3.44, 5.664], [0.091, 0.215, 12.329], [2.879, 0.58, 6.276], [6.5, 10.357, 11.992], [1.555, 5.933, 11.947], [4.71, 0.629, 8.25], [7.489, 8.835, 5.681], [2.5, 0.907, 13.422], [4.408, 0.924, 6.66], [1.868, 7.245, 11.08], [1.701, 0.622, 12.074], [7.22, 0.104, 7.737], [4.275, 5.015, 12.567], [5.75, 8.758, 8.554], [9.016, 5.047, 7.776], [2.831, 7.26, 6.72], [1.712, 2.028, 11.235], [2.237, 9.903, 11.153], [1.318, 0.357, 6.656], [1.547, 7.996, 7.447], [1.542, 3.29, 10.233], [2.755, 5.454, 12.932], [1.255, 4.671, 10.992], [7.268, 7.373, 6.361], [4.265, 6.544, 7.043], [6.36, 8.912, 12.575], [5.257, 3.793, 7.055], [1.049, 0.831, 8.193], [8.148, 7.319, 10.923], [5.643, 7.14, 6.401], [7.098, 10.354, 6.126], [4.687, 2.316, 10.786], [4.172, 8.284, 10.574], [0.276, 7.023, 7.729], [9.328, 10.333, 11.367], [5.326, 5.99, 13.162], [0.183, 3.002, 9.428], [8.124, 0.929, 5.464], [9.298, 5.998, 13.365], [0.415, 4.434, 18.738], [0.336, 1.555, 23.886], [0.337, 6.81, 23.884], [5.589, 2.708, 24.308], [7.371, 9.826, 18.635], [5.422, 3.179, 18.888], [9.09, 7.96, 24.309], [9.087, 9.395, 22.78], [0.31, 0.624, 20.213], [9.084, 6.893, 20.489], [2.082, 7.958, 24.31], [7.336, 6.811, 23.889], [7.336, 0.306, 22.3], [3.836, 0.306, 22.298], [2.087, 4.144, 22.788], [5.587, 7.959, 24.317], [9.087, 5.517, 24.258], [5.577, 4.4, 20.604], [5.582, 1.696, 20.355], [2.077, 4.406, 20.692], [5.64, 8.387, 19.02], [2.112, 8.4, 18.976], [7.334, 0.64, 20.164], [0.373, 7.33, 18.765], [7.34, 3.032, 22.493], [3.837, 5.557, 22.302], [0.34, 5.549, 22.305], [0.426, 1.907, 18.459], [0.338, 3.023, 22.495], [3.836, 6.808, 23.889], [5.584, 0.268, 24.254], [2.086, 9.393, 22.779], [8.922, 3.735, 16.858], [0.336, 8.273, 22.486], [2.089, 5.516, 24.259], [5.588, 4.148, 22.783], [7.359, 7.259, 18.752], [3.85, 0.58, 20.17], [9.34, 0.578, 16.526], [5.586, 9.396, 22.785], [9.09, 4.146, 22.786], [7.307, 5.767, 20.161], [5.569, 6.917, 20.454], [8.998, 4.389, 20.504], [2.084, 3.176, 19.082], [5.631, 9.674, 20.642], [2.085, 2.705, 24.316], [3.72, 1.963, 18.648], [3.837, 3.031, 22.498], [7.109, 4.529, 18.492], [2.037, 1.713, 20.496], [3.833, 5.843, 20.181], [4.016, 9.79, 18.623], [9.086, 0.265, 24.253], [3.838, 8.279, 22.5], [0.336, 0.299, 22.301], [9.094, 1.717, 20.265], [9.133, 9.687, 20.619], [7.336, 5.558, 22.305], [4.455, 3.411, 13.169], [9.062, 8.342, 19.046], [9.087, 2.707, 24.313], [5.585, 5.517, 24.257], [4.147, 8.31, 14.847], [7.337, 1.562, 23.882], [0.352, 5.838, 20.2], [7.336, 8.28, 22.498], [2.085, 0.263, 24.251], [3.836, 1.558, 23.884], [9.184, 3.22, 18.769], [2.111, 9.666, 20.576], [3.836, 7.304, 18.612], [8.404, 2.528, 13.459], [7.636, 9.608, 14.957], [0.431, 9.74, 15.117], [7.035, 0.525, 16.617], [5.41, 3.313, 16.818], [5.73, 8.69, 16.91], [4.045, 9.299, 16.338], [3.551, 1.99, 14.887], [2.12, 6.928, 20.457], [9.285, 8.849, 15.308], [0.663, 0.298, 16.789], [6.179, 7.531, 14.289], [9.153, 4.47, 13.751], [6.849, 5.638, 15.539], [2.178, 9.239, 16.949], [7.122, 4.072, 16.37], [9.05, 7.147, 14.505], [4.73, 0.49, 15.844], [0.38, 9.873, 18.596], [6.902, 3.152, 12.145], [3.707, 4.469, 18.715], [9.19, 8.328, 16.998], [7.262, 1.954, 18.435], [7.25, 2.413, 15.205]]}, "notes_on_the_results": {"known_limit": "Where our DFT code holds a lanthanide's 4f shell in the core, it uses pslibrary's PAW files with an added f projector. That projector was set by agreement with VASP, so a repeat in VASP isn't wholly independent. "}, "run_times": ["melt and quench of 2 cells with the learned potential PET-MAD, 64 runs (168 atoms): 1,987 to 5,715 s each on 4 vCPUs (AMD EPYC, Intel Xeon).", "r²SCAN relaxation in our DFT code, 127 runs (168 atoms): 121 to 622 s each on 16 vCPUs (AMD EPYC, Intel Xeon).", "HSE06 single point in our DFT code, 4 runs (168 atoms): 424 to 1,151 s each on 16 vCPUs (AMD EPYC, Intel Xeon)."]}